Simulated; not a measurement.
{"formula": "La8SiAs3Te4", "space_group": "R-3m", "property": "relaxed structure and formation energy", "method": {"name": "r²SCAN+rVV10", "program": "dft"}, "notes": ["A learned potential took the relaxation's first steps, and DFT finished it. No distortion of lower symmetry was looked for, except any that an order of spins or orbitals brings, so the crystal may be unstable against one.", "The values with spin–orbit coupling rest on a further run, with no atom moved. All the others leave it out.", "The hull is built from a list of measured and predicted phases of these elements, in the same method. Most of those were relaxed by a learned potential and then loosely by DFT, which in a few left the potential's cell as it was.", "The states at the Fermi level are averaged over about 0.1 eV.", "A label such as La1 counts that element's sites, in the structure's order.", "Our list of phases has no other structure of this formula, so none was compared."], "values": {"formation_energy_eV_per_atom": -1.783, "energy_above_hull_meV_per_atom": 0, "cohesive_energy_eV_per_atom": 5.4, "band_gap_eV": 0.0, "states_at_fermi_level_per_eV_per_atom": 0.42, "unenhanced_sommerfeld_coefficient_mJ_per_K2_per_mol_of_atoms": 0.98, "density_g_per_cm3": 6.14, "volume_Å3_per_atom": 31.68, "magnetic_order": "none", "formation_energy_with_spin_orbit_eV_per_atom": -1.781, "band_gap_with_spin_orbit_eV": 0.0, "states_at_fermi_level_with_spin_orbit_per_eV_per_atom": 0.42, "dimensions_of_bonding": 3, "is_polar": false, "nearest_neighbours_Å": {"La–Si": 3.04, "La–As": 3.06, "La–Te": 3.27}, "neighbours": {"La1": "3 As at 3.06 Å and 3 Te at 3.28 Å [LaAs₃Te₃ octahedron, angles 85 to 93°]", "La2": "1 Si at 3.04 Å, 2 As at 3.07 Å and 3 Te (2 at 3.27 and 1 at 3.30 Å)", "Si": "6 La at 3.04 Å [octahedron]", "As": "6 La (2 at 3.06 and 4 at 3.07 Å)", "Te1": "6 La at 3.30 Å", "Te2": "6 La (4 at 3.27 and 2 at 3.28 Å)"}, "lowest_mixture_of_other_formulas": [{"formula": "La6SiAs2Te3", "space_group": "C2/m", "share_of_atoms": 0.75, "formation_energy_eV_per_atom": -1.739, "structure_is_from": "Alexandria"}, {"formula": "La2AsTe", "space_group": "R-3m", "share_of_atoms": 0.25, "formation_energy_eV_per_atom": -1.906, "structure_is_from": "Alexandria"}], "energy_above_that_mixture_meV_per_atom": -3}, "structure": {"cell": {"a": 8.885, "c": 22.244}, "sites": [["La", "6c", 0, 0, 0.2585], ["La", "18h", 0.1653, 0.8347, 0.0748], ["Si", "3a", 0, 0, 0], ["As", "9e", 0.5, 0, 0], ["Te", "3b", 0, 0, 0.5], ["Te", "9d", 0.5, 0, 0.5]], "relaxed_in": "r²SCAN+rVV10", "before_relaxation": {"source": "a calculated one from the Alexandria database", "space_group": "R-3m", "cell": {"a": 8.899, "c": 22.361}, "sites": [["La", "6c", 0, 0, 0.2586], ["La", "18h", 0.1652, 0.8348, 0.0746], ["Si", "3a", 0, 0, 0], ["As", "9e", 0.5, 0, 0], ["Te", "3b", 0, 0, 0.5], ["Te", "9d", 0.5, 0, 0.5]]}}, "notes_on_the_results": {"notes": ["Through its 3 As and 3 Te, La1 shares edges with 12 La, and corners with 6 La (La–As/Te–La 180°). Through its 2 As and 3 Te, La2 shares edges with 8 La, and corners with 9 La (La–As/Te–La 85 to 180°). That count leaves out Si.", "The formation energy is relative to double hcp La, diamond Si, grey As and trigonal Te.", "The relaxed crystal is itself among the listed phases, one from Alexandria.", "No lower state came from starting with parallel spins."], "on_the_method": {"known_error": "On compounds with a large volume per atom in our tests, it missed measured formation enthalpies by 0.06 eV per atom and volumes by 1.7% on average. Its competing phases and elements may have used any of our builds. Put on one zero, their energies agreed within 0.13 meV per atom in nine of ten, but about one magnetic run in fifty ended in another state."}}, "run_times": {"relaxation_and_ground_state": ["The learned potential PET-MAD, first guess at the structure, which DFT may not use (16 atoms): 11 s on 4 vCPUs (AMD EPYC).", "r²SCAN+rVV10 single point, 2 runs (16 atoms): 15 s (4×4×4 k-mesh, light settings) and 24 s (25 k-points, spin-polarised) on 4 vCPUs (AMD EPYC).", "r²SCAN+rVV10 single point, 3 runs (16 atoms): from 10 s (4×4×4 k-mesh, spin-polarised, light settings) to 16 s (432 k-points) on 16 vCPUs (AMD EPYC), summing to 39 s.", "r²SCAN+rVV10 relaxation (16 atoms, 108 k-points, 4 steps): 14 s on 16 vCPUs (AMD EPYC).", "r²SCAN+rVV10 single point with band energies (16 atoms, 98 k-points, bands at 60 k-points): 23 s on 16 vCPUs (AMD EPYC).", "r²SCAN+rVV10 single point with density of states (16 atoms, 50 k-points, 400-point k-mesh for the density of states): 18 s on 16 vCPUs (AMD EPYC).", "r²SCAN+rVV10+SOC single point with density of states (16 atoms, 50 k-points, 400-point k-mesh for the density of states): 64 s on 16 vCPUs (AMD EPYC).", "Together these used 45 vCPU-minutes."]}}